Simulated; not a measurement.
{"title": "On amorphous HfO₂ with 6.7 F per nm², BCl₃ hands one Cl to one Hf atom, and leaves with one of the surface's halogen atoms", "sort": "barrier of a ligand exchange", "process": "A model of a step in thermal atomic layer etching. Materials and reagents are varied systematically, so this pair needn't be a known or workable etch.", "equation": "F* + BCl₃ → Cl* + BFCl₂", "notation": "A star marks what is bound to the surface. Each gas is the one written molecule, though some would condense or form dimers, as those of Al and Ga do strongly.", "surface": "amorphous HfO₂ with 6.7 F per nm². The reacting atom is one of the top Hf atoms, chosen for its bonds to F. It starts with 5 F and 1 O as neighbours, of which 1 F is terminal. Only paths that hand the ligand to that atom were searched. A deeper search found a form 0.21 eV lower in r²SCAN+rVV10, from which no path was sought.", "series": [{"series": "On fluorides and fluorinated surfaces, BCl₃ hands one Cl to a metal atom, and leaves with one of the surface's halogen atoms", "what_changes": "the surface", "here": "amorphous HfO₂ with 6.7 F per nm²"}, {"series": "On amorphous HfO₂ with 6.7 F per nm², a reagent hands one Cl to one Hf atom, and leaves with one of the surface's halogen atoms", "what_changes": "the reagent", "here": "BCl₃"}, {"series": "On amorphous HfO₂ with 6.7 F per nm², MCl₃ hands one Cl to one Hf atom, and leaves with one of the surface's halogen atoms", "what_changes": "the central atom M", "here": "B"}, {"series": "On amorphous HfO₂ with 6.7 F per nm², BL₃ hands one L to one Hf atom, and leaves with one of the surface's halogen atoms", "what_changes": "the ligand L", "here": "Cl"}], "method": {"slab": "The slab was cut from a glass that the learned potential PET-MAD-S 1.6 quenched from the melt, and that r²SCAN+rVV10 relaxed to zero stress. Its lower part is held, and carries three split water molecules. That potential placed the water, and annealed the slab, and r²SCAN+rVV10 then chose among several forms. The top's F atoms took the places of the hydroxyls from four split water molecules. For this record DFT relaxed all but the 49 held atoms of the slab's 97 (Hf₂₈H₆O₅₅F₈), in a periodic cell of 11.05 by 10.82 Å at 92° (1.19 nm²) that is 27.5 Å high.", "dft": "Plane-wave PAW DFT, with a cutoff of 570 eV (around which the plane waves fade out), the Γ point alone, Gaussian smearing of 0.02 eV and a dipole correction. Each gas is one molecule in a box, at the same cutoff. Structures were converged on r²SCAN+rVV10's own forces, to 0.03 eV/Å unless a doubt says otherwise, by our optimiser, in which a learned potential only chooses the next point. Each energy is then a single point with a search for lower electronic states, magnetic ones included. The values in HSE06-D3(BJ), rev-vdW-DF2, RPBE and ωB97M-V are such single points on r²SCAN+rVV10's structures, and not those methods' own minima or saddles. RPBE has no dispersion term, so can put a state that dispersion binds, as it does a large adsorbed molecule, far too high.", "search": "Paths were searched with the potential PET-MAD (PET-MAD-S 1.6, learned from r²SCAN without spin), with D3(BJ) added. From 33 choices of reacting atoms it relaxed 224 poses with the bonds half made, tried to climb from 34 of them to saddles, and drove the bonds from 20 other starts, and found 37 paths, repeats included. The choices were of these sorts: B goes to a terminal F of the same Hf atom; B goes to a bridging F of the same Hf atom; B goes to a bridging F that isn't bonded to that Hf atom. 5 of the lowest paths were then tried in the DFT run that gave the path that was first chosen. Those counts are of one of this case's two tries. Each saddle has a negative curvature in DFT, and was followed down on both sides. A lower path, or another reaction altogether, may exist. Any barrier between the gas and the path's start wasn't searched for in DFT. Where a path's products lie above its saddle, it was ranked mostly by their energy in the potential. The potential also searched for deeper bound states, from about 30 starts in which the ligand had already passed. DFT relaxed the adsorbed complex from a given start, which came from a separate calculation of this gas's adsorption anywhere on this face. DFT relaxed the deeper bound state itself from a given start, which was adapted from a like gas's structure on this face.", "zero_point_terms": "They are harmonic, from the vibrations of 11 atoms at and around the reacting bonds, with all the others held.", "warnings": "The optimiser's points go through the program's interface for dynamics, which can warn of a trajectory's energy whenever the search jumps to an unrelated structure. A real change of electronic state at a given structure shows against its single point, and is then listed as a doubt."}, "known_errors": ["This sort missed our check against the temperatures at which chlorosilanes begin to exchange Cl for F on fluoride powders, which tests only an order. Over 14 cases, the path's highest point over the free reagent in r²SCAN+rVV10 put 16 of 22 like pairs (73%) in the measured order, where the mark was 75% and chance gives 50%. No other reagent or sort of surface was tested. Si(CH₃)₄, which doesn't react, lay above SiCl₄ on 5 of the 5 fluorides that have both values, where the mark was 5 of 6. No single step's measured barrier was found.", "A search with twice the effort and another seed led DFT to a highest saddle or a product over 0.1 eV lower in 8 of 28 repeated cases (by up to 1.19 eV), and to another sort of outcome in 3. On bare oxides alone, it found a lower one in 4 of 7. A finer k-mesh changed 14 cases' energies by 0.003 eV on average (0.4% of their mean size), and by at most 0.01.", "Molecules and crystals passed our check of the changes between like cases, against measured or tabulated enthalpies, which include the vibrations that these energies lack. r²SCAN+rVV10's mean errors, with their shares of the enthalpies' mean size, were 0.17 eV (5%) for 19 sublimations of halides, 0.10 eV (9%) for 13 gaseous dimers and adducts, 0.31 eV (33%) for 9 gas reactions that each exchange two to four F for Cl (half of it from InF₃ alone) and 0.33 eV (35%) for 4 reactions that form gaseous acetylacetonates. In the first two groups its values mostly lie above the enthalpies. On r²SCAN+rVV10's structures the four shares were 4, 8, 50 and 52% in HSE06-D3(BJ); 11, 10, 39 and 46% in rev-vdW-DF2; 43, 42, 41 and 53% in RPBE; 4, 5, 35 and 24% in ωB97M-V.", "Energies are electronic ones, extrapolated to no smearing, with no zero-point, thermal or entropy terms and no spin–orbit coupling. They hold for this slab and coverage, and the slab's size wasn't varied for this case."], "doubts": ["This is one patch of 1.2 nm² of one glass, whose sites differ from each other and from other patches'.", "Some of these results are doubtful; see the notes after them."], "reacting_bonds": {"site_and_mechanism": "B goes to a terminal F of the same Hf atom", "bonds_to_form": ["Cl101–Hf55", "B98–F97"], "bonds_to_break": ["B98–Cl101"], "bonds_free_to_break_or_stay": ["F97–Hf55"]}, "outcome": "Two saddles were found on the path. Off this path, a larger rise is the leaving molecule's desorption (with any later settling of the surface), after the exchange, from the most strongly bound state that was found. ", "values": [{"quantity": "barrier", "definition": "The energy of saddle 1 less that of the adsorbed complex. It's the path's largest rise from a minimum to a later saddle. The path itself starts 1.12 eV above the latter, and no barrier between those two was calculated.", "eV": {"r²SCAN+rVV10": 1.18, "HSE06-D3(BJ)": 1.35, "rev-vdW-DF2": 0.99, "RPBE": 0.2, "ωB97M-V": 1.2}, "agreement": "The slab's 4 methods with dispersion span 0.36 eV, or 31% of r²SCAN+rVV10's value.", "zero_point_term_to_add_eV": {"r²SCAN+rVV10": -0.04}}, {"quantity": "saddle's energy from the gas", "definition": "The energy of saddle 1 less that of the reactants apart. It's negative where the saddle lies below the gas's level.", "eV": {"r²SCAN+rVV10": -0.33, "HSE06-D3(BJ)": -0.29, "rev-vdW-DF2": -0.19, "RPBE": 0.32, "ωB97M-V": -0.34}, "agreement": "The slab's 4 methods with dispersion agree on the sign, and span 0.15 eV, or 45% of r²SCAN+rVV10's value. RPBE, without dispersion, has the opposite sign to r²SCAN+rVV10.", "zero_point_term_to_add_eV": {"r²SCAN+rVV10": 0.0}}, {"quantity": "reverse barrier", "definition": "The energy of saddle 1 less that of intermediate 1. It's the largest such rise on the way back from the path's end.", "eV": {"r²SCAN+rVV10": 0.34, "HSE06-D3(BJ)": 0.36, "rev-vdW-DF2": 0.25, "RPBE": 0.12, "ωB97M-V": 0.35}, "agreement": "The slab's 4 methods with dispersion span 0.11 eV, or 32% of r²SCAN+rVV10's value.", "zero_point_term_to_add_eV": {"r²SCAN+rVV10": -0.03}}, {"quantity": "largest rise", "definition": "Each method's own largest rise from one state to a later one, between the reactants and the products, among the path's states that it calculated. In r²SCAN+rVV10 it's from the adsorbed complex to saddle 1.", "eV": {"r²SCAN+rVV10": 1.18, "HSE06-D3(BJ)": 1.35, "rev-vdW-DF2": 0.99, "RPBE": 0.32, "ωB97M-V": 1.2}, "agreement": "The slab's 4 methods with dispersion span 0.36 eV, or 31% of r²SCAN+rVV10's value.", "zero_point_term_to_add_eV": {"r²SCAN+rVV10": -0.04}}, {"quantity": "adsorption energy", "definition": "The energy of the adsorbed complex less that of the reactants apart. It's negative where the gas binds. That state is a chemically bound adduct, with B98–O83 formed.", "eV": {"r²SCAN+rVV10": -1.51, "HSE06-D3(BJ)": -1.65, "rev-vdW-DF2": -1.17, "RPBE": 0.13, "ωB97M-V": -1.55}, "agreement": "The slab's 4 methods with dispersion agree on the sign, and span 0.48 eV, or 32% of r²SCAN+rVV10's value. RPBE, without dispersion, has the opposite sign to r²SCAN+rVV10.", "zero_point_term_to_add_eV": {"r²SCAN+rVV10": 0.05}}, {"quantity": "reaction energy", "definition": "The energy of the products apart less that of the reactants apart. It's negative where the step releases energy. The surface after was relaxed from this path's end, and may not be in its lowest form.", "eV": {"r²SCAN+rVV10": -0.36, "HSE06-D3(BJ)": -0.4, "rev-vdW-DF2": -0.29, "RPBE": -0.24, "ωB97M-V": -0.39}, "agreement": "The slab's 4 methods with dispersion agree on the sign, and span 0.11 eV, or 31% of r²SCAN+rVV10's value. RPBE, without dispersion, has the same sign as r²SCAN+rVV10.", "zero_point_term_to_add_eV": {"r²SCAN+rVV10": 0.02}}, {"quantity": "reaction energy before anything leaves", "definition": "The energy of the path's end less that of the reactants apart.", "eV": {"r²SCAN+rVV10": -0.56, "HSE06-D3(BJ)": -0.53, "rev-vdW-DF2": -0.34, "RPBE": 0.26, "ωB97M-V": -0.6}, "agreement": "The slab's 4 methods with dispersion agree on the sign, and span 0.26 eV, or 46% of r²SCAN+rVV10's value. RPBE, without dispersion, has the opposite sign to r²SCAN+rVV10.", "zero_point_term_to_add_eV": {"r²SCAN+rVV10": 0.03}}, {"quantity": "desorption energy of what leaves", "definition": "The energy of the products apart less that of the path's end. It includes the surface's relaxation afterwards, and no barrier to it was searched for.", "eV": {"r²SCAN+rVV10": 0.2, "HSE06-D3(BJ)": 0.13, "rev-vdW-DF2": 0.05, "RPBE": -0.5, "ωB97M-V": 0.21}, "agreement": "The slab's 4 methods with dispersion agree on the sign, and span 0.16 eV, or 80% of r²SCAN+rVV10's value. RPBE, without dispersion, has the opposite sign to r²SCAN+rVV10.", "zero_point_term_to_add_eV": {"r²SCAN+rVV10": -0.01}}, {"quantity": "reaction energy once the surface has settled", "definition": "The same equation's energy, with the surface after in the lowest form that was found for the ligand on that atom. It was relaxed by DFT, at a cutoff of 570 eV throughout, and no path to it was calculated. This record's doubts don't cover that form. It counts from the lower form of the starting surface, and not from the path's own. Any moves count from a rebuilt surface, 0.21 eV below the prepared one in r²SCAN+rVV10, in which the Hf atom has 5 F and 1 O as neighbours. An O and an F beside that atom have traded sites.", "eV": {"r²SCAN+rVV10": -0.41, "rev-vdW-DF2": -0.37, "RPBE": -0.27, "HSE06-D3(BJ)": -0.51, "ωB97M-V": -0.43}, "agreement": "The slab's 4 methods with dispersion agree on the sign, and span 0.14 eV, or 34% of r²SCAN+rVV10's value. RPBE, without dispersion, has the same sign as r²SCAN+rVV10."}, {"quantity": "energy of the deepest bound state that was found", "definition": "From the reactants apart. DFT relaxed it from a given start. The way into it wasn't calculated. In it the exchange is done, and the molecule that is to leave is still adsorbed. It has the bonds Hf55–Cl100 2.33, Hf69–F97 2.35, O83–B98 1.45, Hf84–Cl99 2.68, F97–B98 1.43, B98–Cl99 1.95 and B98–Cl101 1.79 Å.", "eV": {"r²SCAN+rVV10": -2.02, "HSE06-D3(BJ)": -2.09, "rev-vdW-DF2": -1.59, "RPBE": -0.33, "ωB97M-V": -2.06}, "agreement": "The slab's 4 methods with dispersion agree on the sign, and span 0.50 eV, or 25% of r²SCAN+rVV10's value. RPBE, without dispersion, has the same sign as r²SCAN+rVV10."}, {"quantity": "rise from that state", "definition": "The energy of the leaving gas and the surface after the step, less that state's. It is the leaving molecule's desorption (with any later settling of the surface), after the exchange, from the most strongly bound state that was found. It matters only if the molecule reaches that state. The other values count from the path's own states.", "eV": {"r²SCAN+rVV10": 1.66, "HSE06-D3(BJ)": 1.69, "rev-vdW-DF2": 1.29, "RPBE": 0.09, "ωB97M-V": 1.67}, "agreement": "The slab's 4 methods with dispersion span 0.40 eV, or 24% of r²SCAN+rVV10's value."}], "rate_constants": {"about": "log₁₀ of rates in s⁻¹ over one saddle at one site, by harmonic transition-state theory. Each takes its method's energies, and r²SCAN+rVV10's quantum vibrations of the atoms that the zero-point terms cover, with those under 50 cm⁻¹ raised to that. The spread is that of the methods with dispersion. It isn't the whole error, since tunnelling, other paths, anharmonic motion and the other atoms' entropy are left out. None is given where a barrier is too low for the theory, or from a molecule that the method binds by under 3kT. They haven't been checked against measurements, and aren't rates of growth or etching.", "tables": [{"of": "From the gas over saddle 1. It's for a free site and an ideal gas at 1 Torr, and holds while adsorbed molecules mostly desorb again. None is given where they would mostly fill the site.", "rates": [{"celsius": 250, "log10_per_second": {"r²SCAN+rVV10": null, "HSE06-D3(BJ)": null, "rev-vdW-DF2": 2.5, "RPBE": -2.4, "ωB97M-V": null}}, {"celsius": 350, "log10_per_second": {"r²SCAN+rVV10": 3.5, "HSE06-D3(BJ)": 3.2, "rev-vdW-DF2": 2.4, "RPBE": -1.8, "ωB97M-V": 3.6}, "spread_in_decades": 1.2}]}, {"of": "From the adsorbed complex over saddle 1. The molecule can desorb instead, so this doesn't rank gases by how readily they react.", "rates": [{"celsius": 150, "log10_per_second": {"r²SCAN+rVV10": 0.2, "HSE06-D3(BJ)": -1.9, "rev-vdW-DF2": 2.5, "RPBE": null, "ωB97M-V": -0.1}, "spread_in_decades": 4.4}, {"celsius": 250, "log10_per_second": {"r²SCAN+rVV10": 2.9, "HSE06-D3(BJ)": 1.2, "rev-vdW-DF2": 4.7, "RPBE": null, "ωB97M-V": 2.6}, "spread_in_decades": 3.5}, {"celsius": 350, "log10_per_second": {"r²SCAN+rVV10": 4.7, "HSE06-D3(BJ)": 3.3, "rev-vdW-DF2": 6.2, "RPBE": null, "ωB97M-V": 4.5}, "spread_in_decades": 2.9}]}, {"of": "Backwards from intermediate 1 over saddle 1. The molecule can desorb instead, so this doesn't rank gases by how readily they react.", "rates": [{"celsius": 150, "log10_per_second": {"r²SCAN+rVV10": 9.4, "HSE06-D3(BJ)": 9.1, "rev-vdW-DF2": 10.3, "RPBE": null, "ωB97M-V": 9.2}, "spread_in_decades": 1.2}, {"celsius": 250, "log10_per_second": {"r²SCAN+rVV10": 10.1, "HSE06-D3(BJ)": 9.9, "rev-vdW-DF2": null, "RPBE": null, "ωB97M-V": 10.0}}, {"celsius": 350, "log10_per_second": {"r²SCAN+rVV10": 10.6, "HSE06-D3(BJ)": 10.5, "rev-vdW-DF2": null, "RPBE": null, "ωB97M-V": 10.5}}]}]}, "notes": ["The potential also found a route to the products apart with no saddle, whose top it puts at -0.3 eV, so the gas may be able to leave without crossing this one."], "states": {"about": "All of these are r²SCAN+rVV10's, unless a key names another method. An atom's number is its place in the cell, and a bonded neighbour is any atom within about 1.3 times the sum of the covalent radii, which at a saddle can be a mere contact. Energies count from the surface before the step, with any arriving gas far away. An imaginary wavenumber is from DFT's curvature along a direction that the optimiser's model gave, so its size is a lower limit. Stiff vibrations are the harmonic ones above 1300 cm⁻¹, of the atoms around the reacting bonds alone. A slab's gap and edges are those of the whole thin slab at its k-points, surface states and underside included, so they aren't the material's own. Where a molecule has no bound empty level, its LUMO is a state of its box. The dipole is the whole cell's, and is positive where its positive end is on top.", "in_order": [{"state": "the surface before the step", "is": "a minimum", "lengths_Å": {"F97–Hf55": 1.89}, "bonded_neighbours_Å": {"Hf55": "F97 1.89, F72 2.06, F96 2.09, F70 2.15, F94 2.16, O81 1.96", "F97": "Hf55 1.89"}, "bader_charges_e": {"Hf55": 2.81, "F97": -0.69}, "gap_eV": {"r²SCAN+rVV10": 4.34, "HSE06-D3(BJ)": 5.45}, "band_edges_from_the_vacuum_eV": {"r²SCAN+rVV10": {"highest_filled": -7.09, "lowest_empty": -2.74}, "HSE06-D3(BJ)": {"highest_filled": -7.78, "lowest_empty": -2.34}}, "dipole_e_Å": -0.4}, {"state": "the arriving gas", "is": "a molecule of BCl₃", "lengths_Å": {"B98–Cl101": 1.74}, "bonded_neighbours_Å": {"B98": "Cl99 1.74, Cl100 1.74, Cl101 1.74", "Cl101": "B98 1.74"}, "bader_charges_e": {"B98": 2.12, "Cl101": -0.71}, "homo_lumo_gap_eV": {"r²SCAN+rVV10": 5.6, "HSE06-D3(BJ)": 6.52}}, {"state": "the adsorbed complex", "is": "a minimum off the path, the lowest that was found with the gas whole, which may lie at another site", "energy_eV": -1.51, "lengths_Å": {"B98–Cl101": 1.91, "B98–O83": 1.45, "Cl99–Hf84": 2.66}, "bonded_neighbours_Å": {"O83": "B98 1.45, Hf84 2.29, Hf69 2.30, Hf64 2.41", "Hf84": "O81 2.07, O68 2.08, O54 2.12, O78 2.15, O83 2.29, F94 2.11, Cl99 2.66", "B98": "O83 1.45, Cl100 1.78, Cl101 1.91, Cl99 1.95", "Cl99": "B98 1.95, Hf84 2.66", "Cl101": "B98 1.91, Hf69 2.86"}, "bader_charges_e": {"O83": -1.53, "Hf84": 2.72, "B98": 2.16, "Cl99": -0.65, "Cl101": -0.7, "sum over the atoms from the gas": 0.09}, "gap_eV": {"r²SCAN+rVV10": 4.38, "HSE06-D3(BJ)": 5.5}, "dipole_e_Å": -0.72, "other_bonds_since_the_reactants": "Hf69–Cl101, O83–B98 and Hf84–Cl99 formed"}, {"state": "the path's start", "is": "a minimum", "energy_eV": -0.39, "lengths_Å": {"Cl101–Hf55": 3.45, "B98–F97": 2.85, "B98–Cl101": 1.76, "F97–Hf55": 1.91}}, {"state": "saddle 1", "is": "a saddle", "energy_eV": -0.33, "lengths_Å": {"Cl101–Hf55": 2.97, "B98–F97": 2.11, "B98–Cl101": 1.81, "F97–Hf55": 1.96}, "angles_deg": {"B98–Cl101–Hf55": 86, "F97–Hf55–Cl101": 67, "Cl101–B98–F97": 93, "Hf55–F97–B98": 111}, "imaginary_wavenumber_per_cm": 138, "bonded_neighbours_Å": {"Hf55": "O81 1.94, F97 1.96, F72 2.08, F96 2.10, F70 2.14, F94 2.15, Cl101 2.97", "F97": "Hf55 1.96", "B98": "Cl100 1.74, Cl99 1.75, Cl101 1.81", "Cl101": "B98 1.81, Hf55 2.97"}, "bader_charges_e": {"Hf55": 2.8, "F97": -0.72, "B98": 2.13, "Cl101": -0.71}, "gap_eV": {"r²SCAN+rVV10": 4.35, "HSE06-D3(BJ)": 5.46}, "dipole_e_Å": -0.39}, {"state": "intermediate 1", "is": "a minimum", "energy_eV": -0.66, "lengths_Å": {"Cl101–Hf55": 2.6, "B98–F97": 1.46, "B98–Cl101": 2.01, "F97–Hf55": 2.18}, "bonded_neighbours_Å": {"Hf55": "O81 1.93, F72 2.06, F96 2.08, F70 2.13, F94 2.14, F97 2.18, Cl101 2.60", "F97": "B98 1.46, Hf55 2.18", "B98": "F97 1.46, Cl100 1.78, Cl99 1.78, Cl101 2.01", "Cl101": "B98 2.01, Hf55 2.60"}, "bader_charges_e": {"Hf55": 2.79, "F97": -0.83, "B98": 2.17, "Cl101": -0.65}, "gap_eV": {"r²SCAN+rVV10": 4.35, "HSE06-D3(BJ)": 5.46}, "dipole_e_Å": -0.72}, {"state": "saddle 2", "is": "a saddle", "energy_eV": -0.56, "lengths_Å": {"Cl101–Hf55": 2.44, "B98–F97": 1.37, "B98–Cl101": 2.68, "F97–Hf55": 2.38}, "angles_deg": {"B98–Cl101–Hf55": 81, "F97–Hf55–Cl101": 72, "Cl101–B98–F97": 83, "Hf55–F97–B98": 123}, "imaginary_wavenumber_per_cm": 27, "bonded_neighbours_Å": {"Hf55": "O81 1.96, F72 2.06, F96 2.07, F70 2.12, F94 2.15, F97 2.38, Cl101 2.44", "F97": "B98 1.37, Hf55 2.38", "B98": "F97 1.37, Cl100 1.73, Cl99 1.73", "Cl101": "Hf55 2.44"}, "bader_charges_e": {"Hf55": 2.77, "F97": -0.87, "B98": 2.25, "Cl101": -0.66}, "gap_eV": {"r²SCAN+rVV10": 4.35, "HSE06-D3(BJ)": 5.46}, "dipole_e_Å": -0.39}, {"state": "the path's end", "is": "a minimum", "energy_eV": -0.56, "lengths_Å": {"Cl101–Hf55": 2.43, "B98–F97": 1.36, "B98–Cl101": 2.78, "F97–Hf55": 2.41}, "bonded_neighbours_Å": {"Hf55": "O81 1.97, F72 2.06, F96 2.07, F70 2.12, F94 2.15, F97 2.41, Cl101 2.43", "F97": "B98 1.36, Hf55 2.41", "B98": "F97 1.36, Cl100 1.73, Cl99 1.73", "Cl101": "Hf55 2.43"}, "bader_charges_e": {"Hf55": 2.77, "F97": -0.87, "B98": 2.26, "Cl101": -0.66}, "gap_eV": {"r²SCAN+rVV10": 4.35, "HSE06-D3(BJ)": 5.46}, "dipole_e_Å": -0.36}, {"state": "the surface after the step", "is": "a minimum", "lengths_Å": {"Cl101–Hf55": 2.35}, "bonded_neighbours_Å": {"Hf55": "O81 1.94, F72 2.06, F96 2.09, F70 2.14, F94 2.15, Cl101 2.35", "Cl101": "Hf55 2.35"}, "bader_charges_e": {"Hf55": 2.73, "Cl101": -0.63}, "gap_eV": {"r²SCAN+rVV10": 4.35, "HSE06-D3(BJ)": 5.45}, "band_edges_from_the_vacuum_eV": {"r²SCAN+rVV10": {"highest_filled": -7.21, "lowest_empty": -2.86}, "HSE06-D3(BJ)": {"highest_filled": -7.89, "lowest_empty": -2.44}}, "dipole_e_Å": -0.48}, {"state": "the leaving gas", "is": "a molecule of BCl₂F", "lengths_Å": {"B98–F97": 1.31}, "stiff_vibrations_per_cm": [1323], "bonded_neighbours_Å": {"F97": "B98 1.31", "B98": "F97 1.31, Cl99 1.74, Cl100 1.74"}, "bader_charges_e": {"F97": -0.84, "B98": 2.27}, "homo_lumo_gap_eV": {"r²SCAN+rVV10": 6.59, "HSE06-D3(BJ)": 7.53}}]}, "structures": {"about": "Positions in Å of the reacting groups and the atoms that hold them, with the vacuum along +z. The minima and saddles are r²SCAN+rVV10's. The slab is periodic in its plane, so two bonded atoms may be printed a cell apart.", "the path's start": "Hf55 4.64 5.51 16.79; F70 6.77 5.54 16.88; F72 5.20 3.52 16.80; O81 3.31 5.16 15.39; F94 3.16 7.05 17.06; F96 5.45 7.08 15.69; F97 4.27 5.30 18.65; B98 5.91 7.18 20.03; Cl99 7.21 6.04 20.17; Cl100 4.75 7.38 21.31; Cl101 5.80 8.20 18.60", "saddle 1": "Hf55 4.62 5.52 16.83; F70 6.75 5.46 16.84; F72 5.18 3.52 16.82; O81 3.36 5.20 15.39; F94 3.12 7.04 17.09; F96 5.48 7.11 15.77; F97 3.97 5.06 18.62; B98 5.01 6.15 20.10; Cl99 6.17 4.91 20.52; Cl100 3.67 6.53 21.14; Cl101 5.54 7.42 18.92", "saddle 2": "Hf55 4.63 5.54 16.88; F70 6.74 5.36 16.73; F72 5.06 3.53 16.99; O81 3.36 5.22 15.41; F94 3.15 7.08 17.09; F96 5.50 7.12 15.85; F97 2.83 4.72 18.19; B98 2.74 4.89 19.54; Cl99 3.24 3.56 20.53; Cl100 1.74 6.18 20.11; Cl101 5.09 6.12 19.21", "the path's end": "Hf55 4.64 5.54 16.88; F70 6.74 5.36 16.73; F72 5.06 3.53 16.99; O81 3.36 5.22 15.42; F94 3.14 7.08 17.10; F96 5.50 7.12 15.86; F97 2.77 4.71 18.17; B98 2.63 4.80 19.52; Cl99 3.15 3.46 20.47; Cl100 1.65 6.09 20.13; Cl101 5.08 6.10 19.21", "the deeper bound state": "Hf55 4.68 5.55 16.83; Hf69 -1.01 8.62 14.79; F70 6.80 5.58 16.94; F72 5.22 3.56 16.78; O81 3.31 5.21 15.48; O83 0.98 8.77 16.01; Hf84 1.92 6.77 15.54; F94 3.42 7.24 16.94; F96 5.52 7.09 15.69; F97 -1.02 8.80 17.13; B98 0.40 8.75 17.34; Cl99 0.73 6.93 17.94; Cl100 4.12 5.32 19.08; Cl101 0.92 9.97 18.53"}, "notes_on_the_results": {"doubts": ["The path's start lies 1.12 eV above the adsorbed complex. No path up to it was converged, so a higher saddle may lie there.", "The barrier counts from a state in which one of the gas's ligands is also bonded to another metal atom than the reacting one, and so includes its release from there.", "In the adsorbed complex, from which the barrier counts, the gas is bonded to Hf69, O83 and Hf84 and not to the reacting site. In r²SCAN+rVV10 1.12 eV of that value is its move from there to the path's start."]}, "run_times": ["search for a molecule's low forms with the learned potential OrbMol-v2, 2 runs (4 atoms): 10 to 11 s each on 8 vCPUs (AMD EPYC).", "search for the step's paths with the learned potential PET-MAD and D3(BJ) (101 atoms): 3,424 s on 16 vCPUs (Intel Xeon).", "r²SCAN+rVV10 relaxation, with the learned potential PET-MAD choosing the steps, 23 runs (97 to 101 atoms): 42 to 682 s each on 16 vCPUs (AMD EPYC, AMD EPYC 9755, Intel Xeon, Intel Xeon 6975P-C).", "r²SCAN+rVV10 single point, with a search for lower electronic states, 36 runs (97 to 101 atoms): 88 to 315 s each on 16 vCPUs (AMD EPYC, AMD EPYC 9755, Intel Xeon, Intel Xeon 6975P-C).", "r²SCAN+rVV10 relaxation of a molecule in the DFT code, with the learned potential PET-MAD choosing the steps, 4 runs (4 atoms): 17 to 56 s each on 8 vCPUs (AMD EPYC, Intel Xeon).", "r²SCAN+rVV10 single point of a molecule in the DFT code, with a search for lower electronic states, 6 runs (4 atoms): 17 to 60 s each on 8 vCPUs (AMD EPYC, Intel Xeon).", "r²SCAN+rVV10 search for saddles and their ends in the DFT code, with the learned potential PET-MAD choosing the steps, 3 runs (101 atoms): 1,163 to 2,754 s each on 16 vCPUs (AMD EPYC, Intel Xeon).", "rev-vdW-DF2 single point of a molecule in the DFT code, with a search for lower electronic states, 4 runs (4 atoms): 12 to 36 s each on 8 vCPUs (AMD EPYC).", "RPBE single point of a molecule in the DFT code, with a search for lower electronic states, 4 runs (4 atoms): 7 to 18 s each on 8 vCPUs (AMD EPYC).", "HSE06-D3(BJ) single point of a molecule in the DFT code, with a search for lower electronic states, 4 runs (4 atoms): 13 to 36 s each on 8 vCPUs (AMD EPYC).", "ωB97M-V single point of a molecule in the DFT code, with a search for lower electronic states, 4 runs (4 atoms): 33 to 93 s each on 8 vCPUs (AMD EPYC).", "rev-vdW-DF2 single point, with a search for lower electronic states, 7 runs (97 to 101 atoms): 62 to 143 s each on 16 vCPUs (AMD EPYC, AMD EPYC 9755, Intel Xeon).", "RPBE single point, with a search for lower electronic states, 7 runs (97 to 101 atoms): 50 to 113 s each on 16 vCPUs (AMD EPYC, AMD EPYC 9755, Intel Xeon).", "HSE06-D3(BJ) single point, with a search for lower electronic states, 6 runs (97 to 101 atoms): 20 to 35 s each on one H100.", "ωB97M-V single point, with a search for lower electronic states (97 atoms): 43 s on one H200.", "rev-vdW-DF2 single points on 5 structures in the DFT code, with a search for lower electronic states, 2 runs (101 atoms): 430 to 622 s each on 16 vCPUs (AMD EPYC 9755, Intel Xeon).", "RPBE single points on 5 structures in the DFT code, with a search for lower electronic states, 2 runs (101 atoms): 265 to 267 s each on 16 vCPUs (Intel Xeon 6975P-C).", "HSE06-D3(BJ) single points on 5 structures in the DFT code, with a search for lower electronic states (101 atoms): 4,389 s on 16 vCPUs (Intel Xeon).", "ωB97M-V single points on 5 structures in the DFT code, with a search for lower electronic states (101 atoms): 11,647 s on 16 vCPUs (AMD EPYC).", "r²SCAN+rVV10 force constants by finite differences in the DFT code, 15 runs (97 to 101 atoms): 574 to 1,871 s each on 16 vCPUs (AMD EPYC, AMD EPYC 9755, Intel Xeon, Intel Xeon 6975P-C).", "r²SCAN+rVV10 force constants by finite differences in the DFT code, 2 runs (4 atoms): 57 to 60 s each on 8 vCPUs (AMD EPYC).", "rev-vdW-DF2 single points on 4 structures in the DFT code, with a search for lower electronic states (101 atoms): 421 s on 16 vCPUs (AMD EPYC).", "RPBE single points on 4 structures in the DFT code, with a search for lower electronic states (101 atoms): 225 s on 16 vCPUs (Intel Xeon).", "HSE06-D3(BJ) single points on 4 structures in the DFT code, with a search for lower electronic states (101 atoms): 2,355 s on 16 vCPUs (AMD EPYC).", "ωB97M-V single points on 4 structures in the DFT code, with a search for lower electronic states (101 atoms): 9,719 s on 16 vCPUs (AMD EPYC).", "HSE06-D3(BJ) single point, with a search for lower electronic states (101 atoms): 703 s on 16 vCPUs (Intel Xeon).", "ωB97M-V single point, with a search for lower electronic states (101 atoms): 1,805 s on 16 vCPUs (AMD EPYC).", "search for bound states with the learned potential PET-MAD and D3(BJ), 2 runs (101 atoms): 313 to 412 s each on 16 vCPUs (AMD EPYC, AMD EPYC 9755).", "ωB97M-V single point, with a search for lower electronic states, 5 runs (97 to 101 atoms): 48 to 56 s each on one H100.", "r²SCAN+rVV10 search for a saddle and its ends in the DFT code, with the learned potential PET-MAD choosing the steps, 2 runs (101 atoms): 528 to 716 s each on 16 vCPUs (AMD EPYC 9755).", "HSE06-D3(BJ) single points on 5 structures in the DFT code, with a search for lower electronic states (101 atoms): 104 s on one H100.", "ωB97M-V single points on 5 structures in the DFT code, with a search for lower electronic states (101 atoms): 244 s on one H100.", "search for low forms with the learned potential PET-MAD and D3(BJ), 2 runs (92 to 97 atoms): 934 to 3,118 s each on 16 vCPUs (AMD EPYC).", "search for low forms with the learned potential PET-MAD and D3(BJ), 2 runs (92 to 97 atoms): 1,340 to 1,864 s each on 32 vCPUs (AMD EPYC, Intel Xeon).", "r²SCAN+rVV10 relaxation of a molecule in the DFT code, with the learned potential OrbMol-v2 choosing the steps, 2 runs (4 atoms): 14 to 22 s each on 16 vCPUs (AMD EPYC)."]}